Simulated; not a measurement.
{"formula": "Eu2TlIn3", "space_group": "P3m1", "property": "Bader charges", "method": {"name": "r²SCAN, with Bader's analysis of the density", "program": "our DFT code", "known_error": "In our tests on over 100 crystals, our DFT code's and VASP's mean charges of an element differed by 0.01 e in the median, and by about 0.3 e at most, in perchlorates, where our DFT code's match a calculation with all the electrons."}, "notes": ["Sites are numbered by element in the order of the structure's list, and are given only where an element's atoms differ by 0.05 e or more.", "A Bader charge is not an oxidation state: in a salt it's usually smaller, and in an alloy it also counts how the atoms share the space.", "Our own script averages the atoms' charges, and gives any maximum of the density on a bond between two like atoms of a non-metal or metalloid to those atoms.", "Electrons between the atoms, as in an electride, count as an atom's unless the density has a maximum there.", "The values leave out spin–orbit coupling.", "The remaining notes are on the crystal's structure and ground state.", "r²SCAN puts Eu's filled 4f levels too high, which narrows the gap of a compound of divalent Eu or closes it, and its volume can be 5% too small.", "r²SCAN can choose the wrong magnetic order in a metal."], "caution": "The crystal's structure or ground state is in some doubt; see the notes after the results.", "values": {"mean_charges_e": {"Eu": 1.21, "Tl": -0.84, "In": -0.53}, "charges_of_unlike_sites_e": {"In1": -0.56, "In2": -0.43, "In3": -0.6}, "mean_basin_volumes_Å3": {"Eu": 22.6, "Tl": 33.5, "In": 30.9}}, "structure": {"cell": {"a": 5.006, "c": 7.898}, "sites": [["Eu", "1a", 0, 0, 0], ["Eu", "1a", 0, 0, 0.4998], ["Tl", "1b", "1/3", "2/3", 0.1985], ["In", "1b", "1/3", "2/3", 0.789], ["In", "1c", "2/3", "1/3", 0.2975], ["In", "1c", "2/3", "1/3", 0.703]], "relaxed_in": "r²SCAN", "starting_structure": "a calculated one from the Open Quantum Materials Database"}, "ground_state": {"method": "r²SCAN", "program": "our DFT code", "energy_above_hull_meV_per_atom": 4, "magnetic_order": "ferromagnetic", "kind_of_order_is_decided_in_this_method": false}, "notes_on_the_results": {"notes": ["The remaining notes are on the crystal's structure and ground state.", "The magnetic order is undecided, since the lowest states are too close to rank with confidence.", "Spin–orbit coupling takes the ground state's density of states at the Fermi level from 0.16 to 0.25 per eV per atom."]}, "run_times": {"this_property": ["Our DFT code, r²SCAN single point with Bader charges (6 atoms, 800 k-points, spin-polarised): 68 s on 16 vCPUs (Intel Xeon)."]}}